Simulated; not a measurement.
{"formula": "La2Fe2O5S2", "space_group": "C2/m", "property": "electric field gradients and quadrupole couplings", "method": {"name": "r²SCAN", "program": "dft", "known_error": "In our tests on 74 crystals, none a known magnet or with a U, 83 quadrupole couplings lay typically 10% from the measured ones, but small ones can be far off, and in four salts with nearly degenerate d orbitals Fe's Mössbauer splittings were mostly 1.6 to 3 times too large."}, "notes": ["The gradients are for atoms at rest. Vzz is the tensor's principal value of largest size. A coupling is the size of eQVzz/h, for the isotope's tabulated quadrupole moment Q (Stone, IAEA, INDC(NDS)-0833, 2021). A site's number counts its element's sites in the structure's order.", "The gradients are those of the magnetic state, whose order, uneven filling of the orbitals or slight distortion can give a site a gradient or an asymmetry that the structure's symmetry forbids. Where it makes a site's atoms differ, the largest is given. An NQR line leaves out the hyperfine field of that order, which would split it.", "The remaining notes are on the crystal's structure and ground state.", "r²SCAN can choose the wrong magnetic order, or give one to a crystal that really has none."], "caution": "Some of these results are doubtful; see the notes after them.", "structure": {"cell": {"a": 5.545, "b": 5.571, "c": 12.201, "beta": 94.72}, "sites": [["La", "4i", 0.4374, 0, 0.6955], ["Fe", "4i", 0.0287, 0, 0.1442], ["O", "2a", 0, 0, 0], ["O", "8j", 0.2129, 0.2523, 0.8013], ["S", "4i", 0.0797, 0, 0.4257]], "relaxed_in": "r²SCAN", "starting_structure": "a calculated one from the Alexandria database"}, "values": {"sites": {"La": {"Vzz_1e21_V_per_m2": 6.53, "asymmetry": 0.82, "Vzz_axis": "at 51° to its shortest bond (to O)", "isotope": "139La", "quadrupole_coupling_size_MHz": 32.5, "highest_NQR_line_MHz": 6.47}, "Fe": {"Vzz_1e21_V_per_m2": -5.65, "asymmetry": 0.03}, "O1": {"Vzz_1e21_V_per_m2": 3.93, "asymmetry": 0.01, "isotope": "17O", "quadrupole_coupling_size_MHz": 2.43, "highest_NQR_line_MHz": 0.73}, "O2": {"Vzz_1e21_V_per_m2": 5.73, "asymmetry": 0.41, "isotope": "17O", "quadrupole_coupling_size_MHz": 3.54, "highest_NQR_line_MHz": 1.03}, "S": {"Vzz_1e21_V_per_m2": 27.0, "asymmetry": 0.08, "isotope": "33S", "quadrupole_coupling_size_MHz": 45.2, "highest_NQR_line_MHz": 22.6}}}, "ground_state": {"method": "r²SCAN", "program": "dft", "energy_above_hull_meV_per_atom": 166, "magnetic_order": "antiferromagnetic"}, "notes_on_the_results": {"notes": ["Where the asymmetry is near 1, Vzz's sign and axis say little.", "The remaining notes are on the crystal's structure and ground state.", "Without a U, the gap in r²SCAN of a compound with moments on an open d shell can be several times too narrow."]}, "run_times": {"this_property": ["r²SCAN single point with electric field gradients (22 atoms, 120 k-points, spin-polarised): 50 s on 16 vCPUs (AMD EPYC)."]}}